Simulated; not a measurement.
{"formula": "Sr2NiRh", "space_group": "R3m", "property": "plasma frequency and Fermi velocity", "method": {"name": "r²SCAN+rVV10", "program": "The DFT code and BoltzTraP2 26.3.1", "known_error": "In our tests on 28 metals, its plasma frequencies missed the measured ones by 13% in the median and were mostly too high, most of all in the magnets Fe and FeSn, at 1.7 and 2.6 times the measured."}, "notes": ["BoltzTraP2 interpolated the bands from 1633 irreducible k-points. The sums over the Fermi surface are at 300 K, without spin–orbit coupling. The plasma frequency is Drude's, unscreened. All electrons are taken to have one mean free path λ, which isn't calculated. Correlations that make electrons heavier are left out.", "These are the figures of the magnetic order that is given, and can change much with that order."], "caution": "The crystal's structure or ground state is in some doubt; see the notes after the results.", "values": {"plasma_frequency_eV": 2.81, "rms_fermi_velocity_1e5_m_per_s": 2.79, "resistivity_times_mean_free_path_1e-16_ohm_m2": 21.5, "lowest_plasma_frequency_eV": 2.21, "highest_plasma_frequency_eV": 3.06, "resistivity_times_mean_free_path_along_best_axis_1e-16_ohm_m2": 16.2, "resistivity_times_mean_free_path_along_worst_axis_1e-16_ohm_m2": 61.4}, "structure": {"cell": {"a": 4.166, "c": 24.036}, "sites": [["Sr", "3a", 0, 0, 0], ["Sr", "3a", 0, 0, 0.1645], ["Ni", "3a", 0, 0, 0.4154], ["Rh", "3a", 0, 0, 0.7491]], "relaxed_in": "r²SCAN+rVV10", "starting_structure": "a calculated one from the Alexandria database"}, "ground_state": {"method": "r²SCAN+rVV10", "program": "dft", "energy_above_hull_meV_per_atom": 0, "magnetic_order": "antiferromagnetic", "kind_of_order_is_decided_in_this_method": false}, "notes_on_the_results": {"notes": ["The plasma frequency is 3.06 eV in the ab plane and 2.21 along c, with a root mean square of 2.81. On their own k-mesh, these sums have 1.17 states per eV and atom at the Fermi level.", "The resistivity times λ is 16.2 × 10⁻¹⁶ Ω m² in the ab plane and 61.4 along c, with a harmonic mean of 21.5.", "The remaining notes are on the crystal's structure and ground state.", "The magnetic order is undecided, since the lowest states are too close to rank with confidence. DFT often gives a metal weak moments that the real one lacks, so this one's may not be real."]}, "run_times": {"this_property": ["r²SCAN+rVV10 single point with band energies, 11 runs (8 atoms, 1,024 k-points, spin-polarised): from 26 s (bands at 40 k-points) to 1.9 min (bands at 702 k-points) on 16 vCPUs (AMD EPYC), summing to 13 min.", "BoltzTraP2, band interpolation and Boltzmann transport, 5 runs (8 atoms, 20 bands): from 8 s (40 irreducible k-points) to 32 s (1,633 irreducible k-points) on 4 vCPUs (AMD EPYC), summing to 74 s.", "Together these used 3.5 vCPU-hours."]}}